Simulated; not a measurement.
{"material": "amorphous Hf₀.₈Ba₀.₂O₁.₈ on InP", "family": "amorphous insulators on silicon, germanium and other cubic channels", "design": {"channel": "InP", "host": "Hf", "guest": "Ba", "share": 0.2, "nitrogen": 0}, "what": "one cell of amorphous Hf₀.₈Ba₀.₂O₁.₈", "formula": "Ba7Hf28O63", "method": "Quenched from the melt with the learned potential PET-MAD, which also gave the vibrations, and relaxed with its cell in r²SCAN (our DFT code). The gap with vibrations is from one snapshot, so its difference from the gap at rest is noisy. A gap is at Γ. It passes over one filled level for every 20 anions, and up to as many empty ones that are spread over fewer than ten atoms. The optical permittivity is from r²SCAN in VASP.", "check_against_measurements": {"summary": "This method failed its check, against internal photoemission from one group on 12 channels and photoemission from seven groups on silicon. Between channels, a change in the insulator's conduction edge over the channel's valence edge was 0.68 eV off (root mean square), where 0.5 was allowed and predicting no change gives 0.70. A change of insulator was 0.69 eV off for electrons, against 0.64, and 0.87 for holes, against 0.92. Without silica, both were about twice as far off as predicting no change. Against internal photoemission, the conduction edges of insulators other than silica lay 0.5 eV too low on silicon, on average, and 0.5 eV too high on germanium. Barriers for holes were 0.7 eV too high on average, and Al₂O₃'s and HfO₂'s on silicon 0.9 to 2.3 eV too high. Nine of the alloy channels weren't compared, SiGe among them. The channel's gap, which the barrier for electrons subtracts, is unchecked, as are the density, the permittivity and the bonds.", "properties": {}}, "caveats": ["By our own rule, a cell is partly crystallised if its cations' strongest Bragg peak is over half a perfect crystal's. Glassy ones have 0.15 to 0.4 of it, and some lie between.", "The hybrid's gaps of these glasses can miss those of real films by about 2 eV either way. Silica's is 9.9 eV against a measured 8.9 (Afanas'ev and Stesmans, 2000)."], "quench_ps": 13.8, "partly_crystallised": false, "density_g_cm3": 7.968, "optical_permittivity_zz": 3.813, "gap_ev": {"r2scan": 4.335, "hse06": 5.342, "dielectric_dependent_pbe0": 6.204, "dielectric_dependent_pbe0_with_vibrations": 5.846}, "cations": {"Ba": {"anions_around": 6.143, "median_bond_angstrom": 2.788}, "Hf": {"anions_around": 6.214, "median_bond_angstrom": 2.098}}, "largest_force_left_ev_angstrom": 0.024, "structure_from_learned_potential": {"lattice_angstrom": [[11.442, 0.0, 0.0], [0.0, 11.442, 0.0], [0.0, 0.0, 11.442]], "sites_fractional": [["O", 0.5425, 0.5702, 0.8055], ["Hf", 0.3208, 0.0081, 0.4739], ["Hf", 0.3794, 0.267, 0.6748], ["Hf", 0.9727, 0.8838, 0.8748], ["O", 0.024, 0.0713, 0.2485], ["O", 0.1679, 0.6215, 0.3905], ["O", 0.3482, 0.1962, 0.8427], ["Hf", 0.8789, 0.6928, 0.6758], ["Ba", 0.8074, 0.2175, 0.3305], ["Hf", 0.2569, 0.8833, 0.9882], ["O", 0.8363, 0.5447, 0.7633], ["O", 0.1245, 0.9661, 0.8766], ["Hf", 0.0168, 0.5496, 0.441], ["Hf", 0.5076, 0.4937, 0.6498], ["O", 0.1126, 0.3811, 0.4008], ["O", 0.8788, 0.4316, 0.9738], ["O", 0.0648, 0.5506, 0.0829], ["O", 0.6697, 0.5108, 0.5875], ["Hf", 0.7352, 0.9878, 0.067], ["O", 0.3078, 0.7572, 0.8482], ["Hf", 0.7387, 0.3016, 1.0], ["Ba", 0.1134, 0.4377, 0.8635], ["O", 0.5671, 0.0858, 0.7495], ["O", 0.6584, 0.7132, 0.9671], ["O", 0.2404, 0.159, 0.4208], ["Hf", 0.3517, 0.8709, 0.7237], ["O", 0.7829, 0.2109, 0.6205], ["O", 0.4211, 0.9917, 0.3329], ["O", 0.6724, 0.9836, 0.5798], ["Hf", 0.4959, 0.715, 0.9118], ["O", 0.9145, 0.9635, 0.0403], ["O", 0.5197, 0.8327, 0.7659], ["Hf", 0.1296, 0.9208, 0.2401], ["O", 0.7527, 0.3091, 0.8188], ["O", 0.2734, 0.8439, 0.1698], ["O", 0.6493, 0.4645, 0.9885], ["Hf", 0.4652, 0.8848, 0.2013], ["O", 0.4283, 0.1353, 0.5623], ["O", 0.3347, 0.3737, 0.0178], ["O", 0.395, 0.8671, 0.5555], ["O", 0.1311, 0.4896, 0.5906], ["Hf", 0.2891, 0.5261, 0.4761], ["O", 0.7263, 0.1492, 0.109], ["O", 0.2361, 0.2461, 0.2015], ["O", 0.3869, 0.4193, 0.7766], ["Ba", 0.2769, 0.5992, 0.1783], ["O", 0.3451, 0.9873, 0.8592], ["O", 0.0237, 0.1041, 0.7208], ["Ba", 0.0, 0.9663, 0.5425], ["O", 0.8296, 0.6114, 0.1037], ["O", 0.4351, 0.8393, 0.0257], ["Hf", 0.1886, 0.1034, 0.7855], ["O", 0.6404, 0.9177, 0.1877], ["O", 0.7381, 0.7815, 0.6814], ["O", 0.1323, 0.2035, 0.948], ["O", 0.6292, 0.9821, 0.9331], ["O", 0.2353, 0.9959, 0.6516], ["O", 0.492, 0.7384, 0.2768], ["Hf", 0.926, 0.4412, 0.1472], ["O", 0.9075, 0.4216, 0.5328], ["O", 0.3761, 0.4881, 0.3336], ["O", 0.5586, 0.2632, 0.9543], ["O", 0.0033, 0.19, 0.4691], ["O", 0.7649, 0.3717, 0.1689], ["Hf", 0.0148, 0.1241, 0.0686], ["Hf", 0.4767, 0.4318, 0.9289], ["Hf", 0.4948, 0.1021, 0.911], ["Hf", 0.774, 0.5825, 0.933], ["O", 0.8987, 0.7256, 0.9189], ["Ba", 0.578, 0.7729, 0.4922], ["Hf", 0.785, 0.3971, 0.6601], ["O", 0.4136, 0.6143, 0.5641], ["Hf", 0.9828, 0.7019, 0.0879], ["O", 0.8898, 0.1867, 0.9543], ["Hf", 0.1124, 0.2219, 0.3262], ["O", 0.175, 0.9283, 0.4044], ["Ba", 0.6227, 0.5746, 0.1968], ["O", 0.9624, 0.3277, 0.7285], ["O", 0.5603, 0.3142, 0.6599], ["Hf", 0.67, 0.934, 0.7478], ["O", 0.015, 0.7949, 0.2291], ["O", 0.9992, 0.2777, 0.167], ["O", 0.104, 0.7888, 0.9944], ["O", 0.9278, 0.5229, 0.2982], ["O", 0.4123, 0.0947, 0.0682], ["O", 0.9967, 0.8121, 0.7179], ["Hf", 0.8747, 0.1762, 0.7781], ["O", 0.9248, 0.6812, 0.5142], ["O", 0.1707, 0.0252, 0.0869], ["O", 0.1986, 0.2553, 0.6778], ["Hf", 0.0592, 0.3205, 0.5766], ["Hf", 0.284, 0.2109, 0.0448], ["Ba", 0.4273, 0.2648, 0.337], ["O", 0.834, 0.9884, 0.8043], ["O", 0.6209, 0.2052, 0.419], ["O", 0.445, 0.582, 0.019], ["O", 0.3731, 0.3857, 0.548], ["Hf", 0.6144, 0.1535, 0.5794]]}, "structure_after_r2scan": {"lattice_angstrom": [[11.309, 0.36, -0.245], [0.36, 10.956, -0.522], [-0.245, -0.522, 11.76]], "sites_fractional": [["O", 0.5533, 0.5692, 0.8208], ["Hf", 0.3323, 0.9877, 0.4786], ["Hf", 0.3724, 0.2692, 0.6823], ["Hf", 0.976, 0.8692, 0.8624], ["O", 0.0227, 0.0865, 0.2201], ["O", 0.1078, 0.6502, 0.4483], ["O", 0.3411, 0.2018, 0.8304], ["Hf", 0.901, 0.6535, 0.689], ["Ba", 0.7999, 0.2019, 0.3086], ["Hf", 0.2648, 0.8908, 0.9866], ["O", 0.8061, 0.5245, 0.7553], ["O", 0.0983, 0.9952, 0.8988], ["Hf", 0.9708, 0.5438, 0.4485], ["Hf", 0.4794, 0.5102, 0.667], ["O", 0.1204, 0.3986, 0.4373], ["O", 0.8925, 0.4313, 0.9649], ["O", 0.0802, 0.5612, 0.0918], ["O", 0.6265, 0.5175, 0.584], ["Hf", 0.7257, 0.9485, 0.0535], ["O", 0.3274, 0.7532, 0.8588], ["Hf", 0.7444, 0.2884, 0.9911], ["Ba", 0.1087, 0.4565, 0.8638], ["O", 0.5509, 0.0887, 0.7402], ["O", 0.6815, 0.7448, 0.9691], ["O", 0.229, 0.1143, 0.3559], ["Hf", 0.3546, 0.8322, 0.7057], ["O", 0.7746, 0.1867, 0.6162], ["O", 0.4384, 0.9863, 0.3473], ["O", 0.6713, 0.9553, 0.5793], ["Hf", 0.5078, 0.7336, 0.9204], ["O", 0.8996, 0.8993, 0.026], ["O", 0.5222, 0.8186, 0.7631], ["Hf", 0.1617, 0.9529, 0.2494], ["O", 0.7443, 0.2979, 0.814], ["O", 0.2892, 0.847, 0.1639], ["O", 0.6632, 0.4716, 0.992], ["Hf", 0.4771, 0.878, 0.2118], ["O", 0.4143, 0.1428, 0.5493], ["O", 0.342, 0.4032, 0.0265], ["O", 0.4252, 0.8576, 0.5528], ["O", 0.0432, 0.5151, 0.6314], ["Hf", 0.2475, 0.546, 0.5006], ["O", 0.7382, 0.1259, 0.0869], ["O", 0.2521, 0.3051, 0.2267], ["O", 0.3855, 0.4286, 0.7912], ["Ba", 0.2958, 0.6009, 0.1892], ["O", 0.329, 0.9847, 0.8561], ["O", 0.0265, 0.0844, 0.7003], ["Ba", 0.0163, 0.8943, 0.5266], ["O", 0.8503, 0.6335, 0.0932], ["O", 0.4486, 0.8751, 0.0312], ["Hf", 0.1859, 0.0998, 0.7833], ["O", 0.6504, 0.9049, 0.1891], ["O", 0.7545, 0.7616, 0.7115], ["O", 0.1425, 0.2236, 0.9464], ["O", 0.6232, 0.9793, 0.9173], ["O", 0.2425, 0.9747, 0.6473], ["O", 0.5039, 0.7264, 0.2785], ["Hf", 0.9426, 0.4564, 0.1316], ["O", 0.8655, 0.4062, 0.5223], ["O", 0.3518, 0.5254, 0.38], ["O", 0.5622, 0.2678, 0.9502], ["O", 0.0062, 0.201, 0.4425], ["O", 0.7886, 0.3652, 0.1514], ["Hf", 0.0339, 0.1271, 0.0474], ["Hf", 0.485, 0.4453, 0.9388], ["Hf", 0.4828, 0.1047, 0.9047], ["Hf", 0.7798, 0.5811, 0.9223], ["O", 0.9289, 0.6837, 0.8834], ["Ba", 0.6179, 0.7358, 0.4946], ["Hf", 0.7475, 0.3821, 0.652], ["O", 0.3504, 0.6479, 0.6267], ["Hf", 0.9965, 0.7307, 0.0809], ["O", 0.8991, 0.1768, 0.9427], ["Hf", 0.1119, 0.2409, 0.3133], ["O", 0.1974, 0.8967, 0.4041], ["Ba", 0.667, 0.5885, 0.1943], ["O", 0.9464, 0.3184, 0.7218], ["O", 0.5563, 0.3197, 0.6515], ["Hf", 0.6698, 0.9228, 0.746], ["O", 0.0444, 0.8231, 0.2218], ["O", 0.0358, 0.2929, 0.1499], ["O", 0.1181, 0.7884, 0.9788], ["O", 0.9075, 0.5236, 0.293], ["O", 0.4212, 0.1392, 0.0642], ["O", 0.0187, 0.7873, 0.7126], ["Hf", 0.875, 0.1638, 0.7658], ["O", 0.8701, 0.6804, 0.5214], ["O", 0.202, 0.0519, 0.0943], ["O", 0.1894, 0.2529, 0.6711], ["Hf", 0.0353, 0.318, 0.5808], ["Hf", 0.2807, 0.2484, 0.0674], ["Ba", 0.4241, 0.277, 0.3699], ["O", 0.8363, 0.9814, 0.7986], ["O", 0.6236, 0.1831, 0.421], ["O", 0.4655, 0.6111, 0.0313], ["O", 0.3435, 0.405, 0.5737], ["Hf", 0.6091, 0.1309, 0.5731]]}, "run_times": ["r²SCAN and HSE06 on the channel's crystal in our DFT code (8 atoms): 28 s on 16 vCPUs (AMD EPYC).", "melt, quench and vibrations of the glass with PET-MAD, 6 runs (98 atoms): 853 to 956 s each on 4 vCPUs (Intel Xeon).", "r²SCAN relaxation of the glass in our DFT code, 6 runs (98 atoms): 169 to 1,075 s each on 16 vCPUs (AMD EPYC, Intel Xeon).", "levels of the glass in our DFT code, once with HSE06 and twice with dielectric-dependent PBE0, 6 runs (98 atoms): 490 to 875 s each on 16 vCPUs (AMD EPYC, Intel Xeon).", "melt and quench of the insulator on the channel with PET-MAD, 10 runs (240 atoms): 676 to 1,256 s each on 16 vCPUs (AMD EPYC, Intel Xeon).", "r²SCAN relaxation of the stack in our DFT code, 10 runs (240 atoms): 362 to 948 s each on 16 vCPUs (AMD EPYC, Intel Xeon)."]}